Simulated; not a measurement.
{"formula": "Cu2HgCl4", "space_group": "P-42m", "property": "relaxed structure and formation energy", "method": {"name": "r²SCAN", "program": "dft", "known_error": "On oxides and halides in our tests, it missed measured formation enthalpies by 0.07 eV per atom and volumes by 1% on average. Its competing phases and elements may have used any of our builds. Put on one zero, their energies agreed within 0.13 meV per atom in nine of ten, but about one magnetic run in fifty ended in another state."}, "notes": ["A learned potential took the relaxation's first steps, and DFT finished it. No distortion of lower symmetry was looked for, except any that an order of spins or orbitals brings, so the crystal may be unstable against one.", "The values with spin–orbit coupling rest on a further run, with no atom moved. All the others leave it out.", "The hull is built from a list of measured and predicted phases of these elements, in the same method. Most of those were relaxed by a learned potential and then loosely by DFT, which in a few left the potential's cell as it was.", "In our tests the cohesive energies of 22 transition metals missed by 0.4 eV per atom on average, and a compound carries its elements' errors in proportion.", "The formation energy is relative to fcc Cu, solid Hg and Cl₂ molecules.", "r²SCAN binds monovalent Cu in halides too weakly against divalent Cu and the metal, by 0.3 to 0.5 eV for each Cu atom in our tests against measurement. So it makes the real CuCl, CuBr and CuI unstable, and halides with less Cu too stable.", "r²SCAN puts Cu's and Ag's filled d levels too high, so such a compound's gap is typically 1 to 2 eV too narrow, and can close."], "caution": "Some of these results are doubtful; see the notes after them.", "values": {"formation_energy_eV_per_atom": -0.643, "energy_above_hull_meV_per_atom": 69, "cohesive_energy_eV_per_atom": 2.56, "band_gap_eV": 0.32, "gap_is_direct": true, "least_direct_gap_eV": 0.32, "density_g_per_cm3": 4.62, "volume_Å3_per_atom": 24.12, "magnetic_order": "none", "formation_energy_with_spin_orbit_eV_per_atom": -0.64, "band_gap_with_spin_orbit_eV": 0.28, "least_direct_gap_with_spin_orbit_eV": 0.28, "dimensions_of_bonding": 3, "is_polar": false, "nearest_neighbours_Å": {"Cu–Cl": 2.31, "Hg–Cl": 2.56}, "neighbours": {"Cu": "4 Cl at 2.31 Å [CuCl₄ tetrahedron, angles 106 to 113°]", "Hg": "4 Cl at 2.56 Å [HgCl₄ tetrahedron, angles 99 to 115°]", "Cl": "2 Cu at 2.31 Å (109° apart) and 1 Hg at 2.56 Å"}, "shortest_distances_of_other_pairs_Å": {"Cu–Cu": 3.75}, "lowest_mixture_of_other_formulas": [{"formula": "Cu3Cl4", "space_group": "I-42m", "share_of_atoms": 0.5, "formation_energy_eV_per_atom": -0.693, "structure_is_from": "OQMD"}, {"formula": "HgCl", "space_group": "I4/mmm", "share_of_atoms": 0.286, "formation_energy_eV_per_atom": -0.711, "structure_is_from": "the Materials Project"}, {"formula": "CuCl2", "space_group": "C2/m", "share_of_atoms": 0.214, "formation_energy_eV_per_atom": -0.755, "structure_is_from": "the Materials Project"}], "energy_above_that_mixture_meV_per_atom": 69}, "structure": {"cell": {"a": 5.304, "c": 6.002}, "sites": [["Cu", "2e", 0.5, 0, 0], ["Hg", "1b", 0.5, 0.5, 0.5], ["Cl", "4n", 0.2394, 0.2394, 0.2242]], "relaxed_in": "r²SCAN", "before_relaxation": {"source": "a calculated one from the Open Quantum Materials Database", "space_group": "P-42m", "cell": {"a": 5.454, "c": 5.843}, "sites": [["Cu", "2e", 0.5, 0, 0], ["Hg", "1b", 0.5, 0.5, 0.5], ["Cl", "4n", 0.239, 0.239, 0.2217]]}}, "notes_on_the_results": {"notes": ["With a gap as narrow as this crystal's, r²SCAN can put the wrong valley lowest, as it does in Ge.", "Through its 4 Cl, Cu shares corners with 4 Cu (Cu–Cl–Cu 109°) and 4 Hg. Through its 4 Cl, Hg shares corners with 8 Cu.", "Another structure of this formula, one built by analogy with a form of Cu₂HgI₄, in space group I-42m, lies 1 meV per atom below the crystal, which counts as a tie, and has nearly the same volume.", "No lower state came from starting with parallel or opposed spins.", "The band gap is direct, at Γ.", "Spin–orbit coupling changes the gap by at most a third, and on average narrows the direct gaps by under a third of the least one, so the bands are taken not to be inverted by it."]}, "run_times": {"relaxation_and_ground_state": ["The learned potential PET-MAD, first guess at the structure, which DFT may not use (7 atoms): 12 s on 4 vCPUs (Intel Xeon).", "r²SCAN single point, 7 runs (7 atoms): from 12 s to 28 s (both of those: 64 k-points, spin-polarised, light settings) on 4 vCPUs (Intel Xeon), summing to 2.2 min.", "r²SCAN relaxation (7 atoms, 108 k-points, 6 steps): 20 s on 4 vCPUs (Intel Xeon).", "r²SCAN single point with band energies, 2 runs (7 atoms, 128 k-points): 19 s (bands at 3 k-points) and 52 s (bands at 98 k-points) on 4 vCPUs (Intel Xeon).", "r²SCAN+SOC single point with band energies (7 atoms, 64 k-points, bands at 10 k-points): 44 s on 4 vCPUs (Intel Xeon).", "r²SCAN+SOC single point with band energies (7 atoms, 64 k-points, with a search for the band edges over many further k-points): 5 s on 16 vCPUs (AMD EPYC).", "Together these used 20 vCPU-minutes."]}}